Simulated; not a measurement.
{"series": "GaN with n In on cation sites, in a cell of 48 formula units, stress-free", "what_changes": "the number n", "about": "These values are gathered from the members' own records, and the series may have further members that aren't given here. A pair of members is compared in the methods that have both. The methods disagree on it if two put it in opposite orders, each by more than any stated margin, and it's otherwise too close to tell if one is within that margin. Signs are counted likewise. A percentage is null where the mean size is within the margin. Agreement between methods doesn't show that they're right.", "quantities": [{"quantity": "the rock salt phase's energy over the wurtzite phase's, in meV per formula unit", "methods_and_checks": ["DFT, from structures that the learned potential PET-MAD proposed. Each semilocal functional has its own relaxations, and any other method is a single point on those of r²SCAN+rVV10. Rock salt's cations are always quasi-random. The nearest checks against measurements follow, for r²SCAN+rVV10. The dopant's share past which rock salt is lower than wurtzite, against where it first appears in films: 33% off on 4 values (mark 25%). This missed our marks. It's 49% against 35 to 40% in AlScN, 37% against 58% in ZnMgO, and 19% against 30% in AlCrN."], "members": [{"member": "n = 0 (Ga48N48)", "r²SCAN+rVV10": 891.3, "r²SCAN": 947.1, "PBEsol": 860.5, "LDA": 880.6, "HSE06": 955.1, "RPA@r²SCAN": 882.7}, {"member": "n = 2 (Ga46In2N48)", "r²SCAN+rVV10": 876.2, "r²SCAN": 932.1, "PBEsol": 847.7, "LDA": 867.7, "HSE06": 943.1}, {"member": "n = 4 (Ga44In4N48)", "r²SCAN+rVV10": 857.2, "r²SCAN": 913.2, "PBEsol": 831.4, "LDA": 851.1, "HSE06": 927.3}, {"member": "n = 8 (Ga40In8N48)", "r²SCAN+rVV10": 821.4, "r²SCAN": 876.7, "PBEsol": 798.8, "LDA": 818.9, "HSE06": 897.5}, {"member": "n = 12 (Ga36In12N48)", "note": "Its own record lists a doubt. In r²SCAN, the rock salt phase distorted past our own limit of 0.40 Å rms.", "r²SCAN+rVV10": 776.5, "PBEsol": 751.9, "LDA": 772.7, "HSE06": 854.9}, {"member": "n = 16 (Ga32In16N48)", "note": "Its own record lists a doubt. In r²SCAN, the rock salt phase distorted past our own limit of 0.40 Å rms. In PBEsol, the rock salt phase distorted past our own limit of 0.40 Å rms.", "r²SCAN+rVV10": 720.5, "LDA": 722.8, "HSE06": 803.5}, {"member": "n = 20 (Ga28In20N48)", "note": "Its own record lists a doubt. In r²SCAN, the rock salt phase distorted past our own limit of 0.40 Å rms. In PBEsol, the rock salt phase distorted past our own limit of 0.40 Å rms.", "r²SCAN+rVV10": 660.2, "LDA": 670.0, "HSE06": 748.3}, {"member": "n = 24 (Ga24In24N48)", "note": "Its own record lists a doubt. In r²SCAN, the rock salt phase distorted past our own limit of 0.40 Å rms.", "r²SCAN+rVV10": 612.0, "PBEsol": 613.7, "LDA": 628.2, "HSE06": 708.2}], "agreement": {"margin": 2.0, "all methods": {"on_each_member's_sign": {"agree": 8, "disagree": 0}, "on_each_pair's_order": {"agree": 28, "disagree": 0}}, "LDA against r²SCAN+rVV10": {"on_each_member's_sign": {"agree": 8, "disagree": 0}, "on_each_pair's_order": {"agree": 28, "disagree": 0}, "mean_difference": -0.412, "mean_absolute_difference_as_percent_of_the_mean_size": 1.0, "mean_absolute_difference_in_changes_between_members_as_percent_of_their_mean_size": 8.8}, "HSE06 against r²SCAN+rVV10": {"on_each_member's_sign": {"agree": 8, "disagree": 0}, "on_each_pair's_order": {"agree": 28, "disagree": 0}, "mean_difference": 77.8, "mean_absolute_difference_as_percent_of_the_mean_size": 10.0, "mean_absolute_difference_in_changes_between_members_as_percent_of_their_mean_size": 10.7}, "PBEsol against r²SCAN+rVV10": {"on_each_member's_sign": {"agree": 6, "disagree": 0}, "on_each_pair's_order": {"agree": 15, "disagree": 0}, "mean_difference": -21.8, "mean_absolute_difference_as_percent_of_the_mean_size": 2.8, "mean_absolute_difference_in_changes_between_members_as_percent_of_their_mean_size": 10.5}, "r²SCAN against r²SCAN+rVV10": {"on_each_member's_sign": {"agree": 4, "disagree": 0}, "on_each_pair's_order": {"agree": 6, "disagree": 0}, "mean_difference": 55.8, "mean_absolute_difference_as_percent_of_the_mean_size": 6.5, "mean_absolute_difference_in_changes_between_members_as_percent_of_their_mean_size": 1.0}}}, {"quantity": "the wurtzite phase's gap, in eV", "methods_and_checks": ["DFT, from structures that the learned potential PET-MAD proposed. Each semilocal functional has its own relaxations, and any other method is a single point on those of r²SCAN+rVV10. The gap counts a defect's level. The nearest checks against measurements follow. The HSE06 gap, against AlScN, AlBN, AlYN and ZnMgO films: 12% off on 13 values (mark 10%); the changes are 39% off; 7 of 8 go the right way. This missed our marks."], "members": [{"member": "n = 0 (Ga48N48)", "r²SCAN+rVV10": 2.37, "r²SCAN": 2.36, "PBEsol": 1.89, "LDA": 2.13, "HSE06": 3.26, "G₀W₀@r²SCAN": 3.6}, {"member": "n = 2 (Ga46In2N48)", "r²SCAN+rVV10": 2.21, "r²SCAN": 2.2, "PBEsol": 1.74, "LDA": 1.97, "HSE06": 3.09}, {"member": "n = 4 (Ga44In4N48)", "r²SCAN+rVV10": 2.05, "r²SCAN": 2.05, "PBEsol": 1.6, "LDA": 1.82, "HSE06": 2.93}, {"member": "n = 8 (Ga40In8N48)", "r²SCAN+rVV10": 1.78, "r²SCAN": 1.77, "PBEsol": 1.34, "LDA": 1.54, "HSE06": 2.63}, {"member": "n = 12 (Ga36In12N48)", "r²SCAN+rVV10": 1.53, "r²SCAN": 1.53, "PBEsol": 1.12, "LDA": 1.31, "HSE06": 2.37}, {"member": "n = 16 (Ga32In16N48)", "r²SCAN+rVV10": 1.3, "r²SCAN": 1.3, "PBEsol": 0.91, "LDA": 1.08, "HSE06": 2.11}, {"member": "n = 20 (Ga28In20N48)", "r²SCAN+rVV10": 1.09, "r²SCAN": 1.09, "PBEsol": 0.71, "LDA": 0.87, "HSE06": 1.88}, {"member": "n = 24 (Ga24In24N48)", "r²SCAN+rVV10": 0.9, "r²SCAN": 0.9, "PBEsol": 0.53, "LDA": 0.68, "HSE06": 1.68}], "agreement": {"margin": 0.03, "all methods": {"on_each_member's_sign": {"agree": 8, "disagree": 0}, "on_each_pair's_order": {"agree": 28, "disagree": 0}}, "r²SCAN against r²SCAN+rVV10": {"on_each_member's_sign": {"agree": 8, "disagree": 0}, "on_each_pair's_order": {"agree": 28, "disagree": 0}, "mean_difference": -0.00375, "mean_absolute_difference_as_percent_of_the_mean_size": 0.2, "mean_absolute_difference_in_changes_between_members_as_percent_of_their_mean_size": 0.8}, "PBEsol against r²SCAN+rVV10": {"on_each_member's_sign": {"agree": 8, "disagree": 0}, "on_each_pair's_order": {"agree": 28, "disagree": 0}, "mean_difference": -0.424, "mean_absolute_difference_as_percent_of_the_mean_size": 25.6, "mean_absolute_difference_in_changes_between_members_as_percent_of_their_mean_size": 7.8}, "LDA against r²SCAN+rVV10": {"on_each_member's_sign": {"agree": 8, "disagree": 0}, "on_each_pair's_order": {"agree": 28, "disagree": 0}, "mean_difference": -0.229, "mean_absolute_difference_as_percent_of_the_mean_size": 13.8, "mean_absolute_difference_in_changes_between_members_as_percent_of_their_mean_size": 1.7}, "HSE06 against r²SCAN+rVV10": {"on_each_member's_sign": {"agree": 8, "disagree": 0}, "on_each_pair's_order": {"agree": 28, "disagree": 0}, "mean_difference": 0.84, "mean_absolute_difference_as_percent_of_the_mean_size": 50.8, "mean_absolute_difference_in_changes_between_members_as_percent_of_their_mean_size": 7.8}}}, {"quantity": "the barrier to uniform reversal by the layered hexagonal structure, in meV per formula unit", "methods_and_checks": ["DFT, from structures that the learned potential PET-MAD proposed. Each semilocal functional has its own relaxations, and any other method is a single point on those of r²SCAN+rVV10. A barrier is its top over the starting state, so it leaves out the larger climb from any lower structure on the way. Barriers have no measured values. The nearest checks against measurements follow, for r²SCAN+rVV10. The steepest slope of a uniform reversal's energy against its polarisation, in stress-free cells, against alloy films' coercive fields: 4.0 times as large on 9 values (mark 50%). This missed our marks. In clamped AlScN it's 6 times. Films switch by nuclei and moving walls. That slope's relative changes, against those of coercive fields: the changes are 39% off; 12 of 14 go the right way. This met our marks."], "members": [{"member": "n = 0 (Ga48N48)", "r²SCAN+rVV10": 490.2, "r²SCAN": 495.4, "PBEsol": 468.1, "LDA": 487.0, "HSE06": 489.7, "RPA@r²SCAN": 488.3}, {"member": "n = 2 (Ga46In2N48)", "r²SCAN+rVV10": 483.2, "r²SCAN": 488.4, "PBEsol": 462.0, "LDA": 480.6, "HSE06": 483.7}, {"member": "n = 4 (Ga44In4N48)", "r²SCAN+rVV10": 472.6, "r²SCAN": 477.8, "PBEsol": 452.6, "LDA": 471.0, "HSE06": 474.3}, {"member": "n = 8 (Ga40In8N48)", "r²SCAN+rVV10": 457.7, "r²SCAN": 462.9, "PBEsol": 439.3, "LDA": 457.4, "HSE06": 461.7}, {"member": "n = 12 (Ga36In12N48)", "r²SCAN+rVV10": 439.1, "r²SCAN": 444.8, "PBEsol": 422.9, "LDA": 440.3, "HSE06": 445.7}, {"member": "n = 16 (Ga32In16N48)", "r²SCAN+rVV10": 419.7, "r²SCAN": 425.4, "PBEsol": 405.6, "LDA": 422.4, "HSE06": 428.8}, {"member": "n = 20 (Ga28In20N48)", "r²SCAN+rVV10": 397.8, "r²SCAN": 404.2, "PBEsol": 386.3, "LDA": 402.5, "HSE06": 409.9}, {"member": "n = 24 (Ga24In24N48)", "r²SCAN+rVV10": 372.0, "r²SCAN": 379.9, "PBEsol": 364.4, "LDA": 379.1, "HSE06": 387.4}], "agreement": {"margin": 2.0, "all methods": {"on_each_member's_sign": {"agree": 8, "disagree": 0}, "on_each_pair's_order": {"agree": 28, "disagree": 0}}, "r²SCAN against r²SCAN+rVV10": {"on_each_member's_sign": {"agree": 8, "disagree": 0}, "on_each_pair's_order": {"agree": 28, "disagree": 0}, "mean_difference": 5.81, "mean_absolute_difference_as_percent_of_the_mean_size": 1.3, "mean_absolute_difference_in_changes_between_members_as_percent_of_their_mean_size": 1.9}, "PBEsol against r²SCAN+rVV10": {"on_each_member's_sign": {"agree": 8, "disagree": 0}, "on_each_pair's_order": {"agree": 28, "disagree": 0}, "mean_difference": -16.4, "mean_absolute_difference_as_percent_of_the_mean_size": 3.7, "mean_absolute_difference_in_changes_between_members_as_percent_of_their_mean_size": 11.9}, "LDA against r²SCAN+rVV10": {"on_each_member's_sign": {"agree": 8, "disagree": 0}, "on_each_pair's_order": {"agree": 28, "disagree": 0}, "mean_difference": 1.0, "mean_absolute_difference_as_percent_of_the_mean_size": 0.7, "mean_absolute_difference_in_changes_between_members_as_percent_of_their_mean_size": 8.6}, "HSE06 against r²SCAN+rVV10": {"on_each_member's_sign": {"agree": 8, "disagree": 0}, "on_each_pair's_order": {"agree": 28, "disagree": 0}, "mean_difference": 6.11, "mean_absolute_difference_as_percent_of_the_mean_size": 1.4, "mean_absolute_difference_in_changes_between_members_as_percent_of_their_mean_size": 13.6}}}, {"quantity": "the barrier on the lowest free path found, in meV per formula unit", "methods_and_checks": ["DFT, from structures that the learned potential PET-MAD proposed. Each semilocal functional has its own relaxations, and any other method is a single point on those of r²SCAN+rVV10. A barrier is its top over the starting state, so it leaves out the larger climb from any lower structure on the way. On a free path the rows of atoms needn't reverse in step, so its barrier depends on the cell's size. The main method is r²SCAN+rVV10. The other methods have only the saddle that is highest in the main one. Barriers have no measured values. The nearest checks against measurements follow, for r²SCAN+rVV10. The steepest slope of a uniform reversal's energy against its polarisation, in stress-free cells, against alloy films' coercive fields: 4.0 times as large on 9 values (mark 50%). This missed our marks. In clamped AlScN it's 6 times. Films switch by nuclei and moving walls. That slope's relative changes, against those of coercive fields: the changes are 39% off; 12 of 14 go the right way. This met our marks."], "members": [{"member": "n = 0 (Ga48N48)", "r²SCAN+rVV10": 126.2, "r²SCAN": 120.0, "PBEsol": 118.5, "LDA": 126.6, "HSE06": 116.4}, {"member": "n = 2 (Ga46In2N48)", "r²SCAN+rVV10": 119.2, "r²SCAN": 112.5, "PBEsol": 111.7, "LDA": 119.8, "HSE06": 108.5}, {"member": "n = 4 (Ga44In4N48)", "r²SCAN+rVV10": 119.3, "r²SCAN": 113.1, "PBEsol": 111.8, "LDA": 119.6, "HSE06": 109.8}, {"member": "n = 8 (Ga40In8N48)", "r²SCAN+rVV10": 119.7, "r²SCAN": 113.5, "PBEsol": 112.1, "LDA": 119.9, "HSE06": 110.6}, {"member": "n = 12 (Ga36In12N48)", "r²SCAN+rVV10": 115.4, "r²SCAN": 109.3, "PBEsol": 108.0, "LDA": 115.6, "HSE06": 106.5}, {"member": "n = 16 (Ga32In16N48)", "r²SCAN+rVV10": 112.9, "r²SCAN": 106.7, "PBEsol": 105.4, "LDA": 113.0, "HSE06": 104.0}, {"member": "n = 20 (Ga28In20N48)", "note": "Its own record lists a doubt. ", "r²SCAN+rVV10": 109.6, "r²SCAN": 102.4, "PBEsol": 101.8, "LDA": 109.5, "HSE06": 99.1}, {"member": "n = 24 (Ga24In24N48)", "r²SCAN+rVV10": 103.0, "r²SCAN": 95.8, "PBEsol": 95.3, "LDA": 102.8, "HSE06": 92.6}], "agreement": {"margin": 2.0, "all methods": {"on_each_member's_sign": {"agree": 8, "disagree": 0}, "on_each_pair's_order": {"agree": 24, "disagree": 0, "too_close_to_tell": 4}}, "r²SCAN against r²SCAN+rVV10": {"on_each_member's_sign": {"agree": 8, "disagree": 0}, "on_each_pair's_order": {"agree": 25, "disagree": 0, "too_close_to_tell": 3}, "mean_difference": -6.5, "mean_absolute_difference_as_percent_of_the_mean_size": 5.6, "mean_absolute_difference_in_changes_between_members_as_percent_of_their_mean_size": 6.0}, "PBEsol against r²SCAN+rVV10": {"on_each_member's_sign": {"agree": 8, "disagree": 0}, "on_each_pair's_order": {"agree": 25, "disagree": 0, "too_close_to_tell": 3}, "mean_difference": -7.59, "mean_absolute_difference_as_percent_of_the_mean_size": 6.6, "mean_absolute_difference_in_changes_between_members_as_percent_of_their_mean_size": 1.9}, "LDA against r²SCAN+rVV10": {"on_each_member's_sign": {"agree": 8, "disagree": 0}, "on_each_pair's_order": {"agree": 25, "disagree": 0, "too_close_to_tell": 3}, "mean_difference": 0.187, "mean_absolute_difference_as_percent_of_the_mean_size": 0.2, "mean_absolute_difference_in_changes_between_members_as_percent_of_their_mean_size": 3.7}, "HSE06 against r²SCAN+rVV10": {"on_each_member's_sign": {"agree": 8, "disagree": 0}, "on_each_pair's_order": {"agree": 24, "disagree": 0, "too_close_to_tell": 4}, "mean_difference": -9.73, "mean_absolute_difference_as_percent_of_the_mean_size": 8.4, "mean_absolute_difference_in_changes_between_members_as_percent_of_their_mean_size": 10.5}}}, {"quantity": "the polarisation that reverses by the layered hexagonal structure, in μC/cm²", "methods_and_checks": ["DFT, from structures that the learned potential PET-MAD proposed. Each semilocal functional has its own relaxations, and any other method is a single point on those of r²SCAN+rVV10. The nearest checks against measurements follow, for r²SCAN+rVV10. The polarisation, against the remanent one of AlScN, AlBN, AlYN, AlGdN, GaScN and ZnMgO films: 7% off on 15 values (mark 10%); the changes are 37% off; 6 of 6 go the right way. This met our marks."], "members": [{"member": "n = 0 (Ga48N48)", "r²SCAN+rVV10": 134.2, "r²SCAN": 133.5, "PBEsol": 133.7, "LDA": 136.6}, {"member": "n = 2 (Ga46In2N48)", "r²SCAN+rVV10": 132.9, "r²SCAN": 132.2, "PBEsol": 132.5, "LDA": 135.3}, {"member": "n = 4 (Ga44In4N48)", "r²SCAN+rVV10": 131.4, "r²SCAN": 130.7, "PBEsol": 131.1, "LDA": 133.8}, {"member": "n = 8 (Ga40In8N48)", "r²SCAN+rVV10": 128.8, "r²SCAN": 128.1, "PBEsol": 128.6, "LDA": 131.3}, {"member": "n = 12 (Ga36In12N48)", "r²SCAN+rVV10": 126.2, "r²SCAN": 125.5, "PBEsol": 126.0, "LDA": 128.7}, {"member": "n = 16 (Ga32In16N48)", "r²SCAN+rVV10": 124.0, "r²SCAN": 123.3, "PBEsol": 123.9, "LDA": 126.5}, {"member": "n = 20 (Ga28In20N48)", "r²SCAN+rVV10": 121.8, "r²SCAN": 121.1, "PBEsol": 121.8, "LDA": 124.4}, {"member": "n = 24 (Ga24In24N48)", "r²SCAN+rVV10": 118.9, "r²SCAN": 118.2, "PBEsol": 118.9, "LDA": 121.5}], "agreement": {"margin": 0.3, "all methods": {"on_each_member's_sign": {"agree": 8, "disagree": 0}, "on_each_pair's_order": {"agree": 28, "disagree": 0}}, "r²SCAN against r²SCAN+rVV10": {"on_each_member's_sign": {"agree": 8, "disagree": 0}, "on_each_pair's_order": {"agree": 28, "disagree": 0}, "mean_difference": -0.7, "mean_absolute_difference_as_percent_of_the_mean_size": 0.5, "mean_absolute_difference_in_changes_between_members_as_percent_of_their_mean_size": 0.0}, "PBEsol against r²SCAN+rVV10": {"on_each_member's_sign": {"agree": 8, "disagree": 0}, "on_each_pair's_order": {"agree": 28, "disagree": 0}, "mean_difference": -0.213, "mean_absolute_difference_as_percent_of_the_mean_size": 0.2, "mean_absolute_difference_in_changes_between_members_as_percent_of_their_mean_size": 3.3}, "LDA against r²SCAN+rVV10": {"on_each_member's_sign": {"agree": 8, "disagree": 0}, "on_each_pair's_order": {"agree": 28, "disagree": 0}, "mean_difference": 2.49, "mean_absolute_difference_as_percent_of_the_mean_size": 2.0, "mean_absolute_difference_in_changes_between_members_as_percent_of_their_mean_size": 1.4}}}]}